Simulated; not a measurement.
{"formula": "Sr2Pd3Bi5", "space_group": "Cmc2_1", "property": "relaxed structure and formation energy", "method": {"name": "r²SCAN+rVV10", "program": "dft"}, "notes": ["A learned potential took the relaxation's first steps, and DFT finished it. No distortion of lower symmetry was looked for, except any that an order of spins or orbitals brings, so the crystal may be unstable against one.", "The hull is built from a list of measured and predicted phases of these elements, in the same method. Most of those were relaxed by a learned potential and then loosely by DFT, which in a few left the potential's cell as it was.", "In our tests the cohesive energies of 22 transition metals missed by 0.4 eV per atom on average, and a compound carries its elements' errors in proportion.", "Without spin–orbit coupling, which lowers free atoms of Tl, Pb, Bi and Po, the cohesive energy is too high.", "The states at the Fermi level are averaged over about 0.1 eV.", "A label such as Sr1 counts that element's sites, in the structure's order.", "The formation energy is relative to fcc Sr (ferromagnetic in r²SCAN+rVV10, unlike the real metal; the moments lower that metal by about 8 meV per Sr atom), fcc Pd (ferromagnetic in r²SCAN+rVV10, unlike the real metal; the moments lower that metal by about 10 meV per Pd atom) and rhombohedral Bi.", "Our list of phases has no other structure of this formula, so none was compared."], "values": {"formation_energy_eV_per_atom": -0.564, "energy_above_hull_meV_per_atom": 39, "cohesive_energy_eV_per_atom": 3.56, "band_gap_eV": 0.0, "states_at_fermi_level_per_eV_per_atom": 0.35, "unenhanced_sommerfeld_coefficient_mJ_per_K2_per_mol_of_atoms": 0.82, "density_g_per_cm3": 9.88, "volume_Å3_per_atom": 25.86, "magnetic_order": "none", "formation_energy_with_spin_orbit_eV_per_atom": -0.539, "band_gap_with_spin_orbit_eV": 0.0, "states_at_fermi_level_with_spin_orbit_per_eV_per_atom": 0.38, "dimensions_of_bonding": 3, "is_polar": true, "nearest_neighbours_Å": {"Pd–Bi": 2.76, "Sr–Pd": 3.11, "Sr–Bi": 3.36}, "neighbours": {"Sr1": "5 Pd (1 at 3.11, 2 at 3.38 and 2 at 3.53 Å) and 8 Bi at 3.36 to 3.58 Å", "Sr2": "10 Bi at 3.37 to 4.02 Å and 5 Pd (2 at 3.41, 2 at 3.67 and 1 at 3.81 Å) [1 more Bi at 4.38 Å]", "Pd1": "6 Bi at 2.83 to 3.18 Å and 3 Sr (1 at 3.11 and 2 at 3.41 Å)", "Pd2": "7 Bi at 2.88 to 2.98 Å and 2 Sr at 3.67 Å", "Pd3": "5 Bi at 2.76 to 3.04 Å and 5 Sr (2 at 3.38, 2 at 3.53 and 1 at 3.81 Å)", "Bi1": "3 Pd (2 at 2.76 and 1 at 2.93 Å), 1 Bi at 3.33 Å and 4 Sr (2 at 3.37, 1 at 3.49 and 1 at 3.53 Å)", "Bi2": "4 Pd (1 at 2.83, 1 at 2.95 and 2 at 2.96 Å), 5 Bi (1 at 3.30, 2 at 3.37 and 2 at 3.63 Å) and 3 Sr (2 at 3.45 and 1 at 3.79 Å)", "Bi3": "3 Pd (1 at 2.88 and 2 at 2.90 Å), 4 Bi (1 at 3.30, 1 at 3.33 and 2 at 3.37 Å) and 3 Sr (2 at 3.47 and 1 at 3.66 Å)", "Bi4": "4 Pd (1 at 2.98, 1 at 3.02 and 2 at 3.18 Å), 3 Bi (1 at 3.25 and 2 at 3.63 Å) and 3 Sr (2 at 3.58 and 1 at 4.02 Å) [4 more Bi at 3.80 to 3.93 Å]", "Bi5": "4 Pd (1 at 2.86, 2 at 2.90 and 1 at 3.04 Å), 1 Bi at 3.25 Å and 5 Sr (2 at 3.36, 2 at 3.57 and 1 at 3.62 Å)"}, "lowest_mixture_of_other_formulas": [{"formula": "Sr2Pd3Bi4", "space_group": "I4/mmm", "share_of_atoms": 0.45, "formation_energy_eV_per_atom": -0.66, "structure_is_by_analogy": true}, {"formula": "PdBi", "space_group": "P6_3/mmc", "share_of_atoms": 0.3, "formation_energy_eV_per_atom": -0.306, "structure_is_from": "the Materials Project"}, {"formula": "Sr2Bi3", "space_group": "Pnna", "share_of_atoms": 0.25, "formation_energy_eV_per_atom": -0.855, "structure_is_from": "the Materials Project"}], "energy_above_that_mixture_meV_per_atom": 39}, "structure": {"cell": {"a": 4.728, "b": 27.674, "c": 7.907}, "sites": [["Sr", "4a", 0, 0.0231, 0], ["Sr", "4a", 0, 0.3289, 0.0216], ["Pd", "4a", 0, 0.106, 0.7335], ["Pd", "4a", 0, 0.2726, 0.5275], ["Pd", "4a", 0, 0.4498, 0.7898], ["Bi", "4a", 0, 0.097, 0.3639], ["Bi", "4a", 0, 0.2053, 0.8163], ["Bi", "4a", 0, 0.2112, 0.2328], ["Bi", "4a", 0, 0.3799, 0.4972], ["Bi", "4a", 0, 0.4523, 0.1736]], "relaxed_in": "r²SCAN+rVV10", "before_relaxation": {"source": "a calculated one from the Alexandria database", "space_group": "Cmc2_1", "cell": {"a": 4.786, "b": 28.237, "c": 7.96}, "sites": [["Sr", "4a", 0, 0.0229, 0], ["Sr", "4a", 0, 0.3297, 0.0263], ["Pd", "4a", 0, 0.1063, 0.7371], ["Pd", "4a", 0, 0.2723, 0.5348], ["Pd", "4a", 0, 0.4507, 0.7902], ["Bi", "4a", 0, 0.0966, 0.3624], ["Bi", "4a", 0, 0.205, 0.8228], ["Bi", "4a", 0, 0.2116, 0.2392], ["Bi", "4a", 0, 0.3787, 0.5039], ["Bi", "4a", 0, 0.4514, 0.1742]]}}, "notes_on_the_results": {"notes": ["The values with spin–orbit coupling rest on a further run, with no atom moved. All the others leave it out. In our tests on four compounds of Pb, formation energies lay 0.12 eV per atom below measured enthalpies on average without the coupling, and 0.03 below with it. The coupling's change in the states at the Fermi level is only rough, above all near a band's edge, since its tetrahedra aren't corrected for the bands' curvature.", "No lower state came from starting with parallel or opposed spins."], "on_the_method": {"known_error": "On compounds with a large volume per atom in our tests, it missed measured formation enthalpies by 0.06 eV per atom and volumes by 1.7% on average. Its competing phases and elements may have used any of our builds. Put on one zero, their energies agreed within 0.13 meV per atom in nine of ten, but about one magnetic run in fifty ended in another state."}}, "run_times": {"relaxation_and_ground_state": ["The learned potential PET-MAD, first guess at the structure, which DFT may not use (20 atoms): 23 s on 4 vCPUs (AMD EPYC).", "r²SCAN+rVV10 single point, 11 runs (20 atoms): from 29 s (20 k-points, spin-polarised) to 2.4 min (80 k-points, spin-polarised, light settings) on 4 vCPUs, summing to 16 min.", "r²SCAN+rVV10 relaxation (20 atoms, 80 k-points, 6 steps): 3.4 min on 4 vCPUs (Intel Xeon Platinum 8259CL).", "r²SCAN+rVV10 single point with band energies (20 atoms, 135 k-points, bands at 118 k-points): 3.0 min on 4 vCPUs (AMD EPYC 9R45).", "r²SCAN+rVV10 single point with density of states (20 atoms, 48 k-points, 384-point k-mesh for the density of states): 86 s on 4 vCPUs (AMD EPYC 9R45).", "r²SCAN+rVV10+SOC single point with density of states (20 atoms, 48 k-points, 384-point k-mesh for the density of states): 2.6 min on 16 vCPUs (Intel Xeon).", "Together these used 2.3 vCPU-hours."]}}